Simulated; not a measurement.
{"material": "K₀.₅Ag₀.₅NbO₃/KTaO₃ on SrTiO₃(001)", "family": "junctions of perovskite oxides", "design": {"substrate": "SrTiO3", "face": "001", "first": "K0.5Ag0.5NbO3", "second": "KTaO3"}, "junction": "K₀.₅Ag₀.₅NbO₃/KTaO₃ on SrTiO₃(001)", "structure": "perovskite", "substrate": "SrTiO₃", "face": "(001)", "method": {"program": "dft", "version": "0.2.0 for most permittivities and relaxations of superlattices", "settings": "PAW at 520 eV. Each layer is relaxed in r²SCAN as a strained bulk crystal. Its band edges are those of a dielectric-dependent hybrid, which is PBE0 with its share of exact exchange set once to the inverse of the layer's electronic permittivity in r²SCAN. r²SCAN adds the shifts from a finer k-mesh and from spin–orbit coupling. The potentials at the atoms of an r²SCAN superlattice line up the two layers, whose middles are held while the interfaces relax, and the barriers are the mean of its two interfaces'."}, "check_against_measurements": {"summary": "The barrier for holes was compared with five measured junctions (Schafranek et al., 2011; Treske et al., 2015; Baniecki et al., 2017; Kim et al., 2019; Hoffmann et al., 2026), which are too few for a verdict. Two of the five are photoemission values that their authors think 0.3 and 0.4 eV too small, and two more junctions were left out since laboratories disagree. Its mean error was 0.58 eV in a value, more than the measured values' mean size of 0.34 eV, and 0.43 eV in a change between two junctions, which beats predicting no change (0.73 eV) only through one of the five. Two barriers calculated as 1.1 eV were measured as 0.16 and 0.30 eV, and one calculated as −0.54 eV as 0.15 eV. HSE06, which hadn't been chosen beforehand, did better on the same five, with 0.37 eV in a value and 0.16 eV in a change. The barrier for electrons did worse than predicting no change, with a mean error of 1.2 eV on six junctions, whose values were derived from valence offsets and gaps, or from tunnelling fits that their authors call underestimates (Kim et al., 2017 and 2019; Cho et al., 2021). Alloys and the gaps are unchecked.", "properties": {"barrier for holes": {"bar": "missed, with too few cases, an error in a change of 0.43 eV, against a bar of 0.35 and 0.73 for predicting no change, and an error in a value of 0.58 eV, against a bar of 0.17", "least_change_taken_as_resolved": "0.75 eV"}}, "failed": {"barrier for electrons": "an error in a change of 0.83 eV, against a bar of 0.13 and 0.27 for predicting no change"}}, "warnings": "An alloy is one small ordered cell, the interfaces are undoped, and the atoms don't vibrate. Whether a layer could be grown, or would relax its strain, separate or take another structure, is untested. Each bulk layer keeps a centre of inversion, so a ferroelectric is calculated unpolarised. The superlattice's free planes can polarise. In five junctions with a titanate, barring their moves in the plane changed the r²SCAN line-up by up to 0.05 eV. Relaxed in the DFT code's r²SCAN, eleven alloys' lattice constants lay from 0.1% below to 0.8% above the interpolated ones, so an alloy's strains can be out by that much. Two B cations in equal amounts are in rock-salt order, whose gap may be far from a random alloy's. The layers share an AO plane at one interface and a BO₂ plane at the other, and the barriers are the mean of the two. Those planes leave no charge even where the cations' valences differ, so any electron gas is left out.", "definitions": "The barrier for electrons is the second layer's conduction edge less the first's, and that for holes is the first's valence edge less the second's. Of the four methods, the last is the result, and the only one that the check against measurements speaks of. The substrate only sets the lattice in the plane. Strain is positive under tension, against a lattice that in an alloy is interpolated linearly between calculated ones.", "barriers_from_the_first_layer_into_the_second_eV": {"r²SCAN": {"electrons": 0.538, "holes": 0.453}, "HSE06": {"electrons": 0.607, "holes": 0.351}, "dielectric-dependent hybrid": {"electrons": 0.712, "holes": 0.656}, "that hybrid with spin–orbit coupling": {"electrons": 0.567, "holes": 0.698}}, "calculated_alignment": "straddling (type I)", "layers": [{"material": "K₀.₅Ag₀.₅NbO₃", "is_an_ordered_model_of_an_alloy": true, "strains_along_the_cell_vectors_in_the_plane_percent": [-1.41, -1.41], "principal_strains_in_the_plane_percent": [-1.41, -1.41], "strain_along_the_growth_percent": 0.94, "mean_bonds_A": {"Nb–O": 1.982}, "mean_B_O_B_angles_degrees": {"in the plane": 165.8, "across the plane": 168.6}, "electronic_permittivity_r2scan": 6.3, "share_of_exact_exchange": 0.159, "orbitals_of_the_edges_r2scan": {"valence": {"O 2p": 0.47, "Ag 4d": 0.529}, "conduction": {"Nb 4d": 1.0}}, "gap_eV": {"r²SCAN": 1.689, "HSE06": 2.682, "dielectric-dependent hybrid": 2.632, "that hybrid with spin–orbit coupling": 2.588}, "structure_before_relaxing_A": {"symbols": ["O", "O", "O", "O", "O", "O", "O", "O", "O", "O", "O", "O", "Nb", "Nb", "Nb", "Nb", "K", "Ag", "K", "Ag"], "cell": [[5.524, 0.0, 0.0], [0.0, 5.524, 0.0], [0.0, 0.0, 7.991801]], "positions": [[1.2429, 1.5191, -0.199791], [4.0049, 1.2429, 0.199791], [1.5191, 4.2811, -0.199791], [4.2811, 4.0049, 0.199791], [0.276206, 0.0, 1.99795], [2.485794, 2.762, 1.99795], [1.2429, 1.5191, 4.195691], [4.0049, 1.2429, 3.796109], [1.5191, 4.2811, 4.195691], [4.2811, 4.0049, 3.796109], [-0.276206, 0.0, 5.99385], [3.038206, 2.762, 5.99385], [0.0, 0.0, 0.0], [2.762, 2.762, 0.0], [0.0, 0.0, 3.9959], [2.762, 2.762, 3.9959], [2.762, 0.0, 1.99795], [0.0, 2.762, 1.99795], [2.762, 0.0, 5.99385], [0.0, 2.762, 5.99385]]}, "structure_after_relaxing_A": {"symbols": ["O", "O", "O", "O", "O", "O", "O", "O", "O", "O", "O", "O", "Nb", "Nb", "Nb", "Nb", "K", "Ag", "K", "Ag"], "cell": [[5.524, 0.0, 0.0], [0.0, 5.524, 0.0], [0.0, 0.0, 7.998595]], "positions": [[1.240899, 1.521101, 7.789851], [4.001906, 1.239904, -8e-06], [1.522094, 4.284096, 7.998603], [4.283101, 4.002899, 0.208744], [0.102548, 0.170794, 1.999649], [2.591275, 2.6594, 1.999649], [1.240899, 1.521101, 4.208041], [4.001906, 1.239904, 3.999306], [1.522094, 4.284096, 3.999289], [4.283101, 4.002899, 3.790554], [5.421452, -0.170794, 5.998946], [2.932725, 2.8646, 5.998946], [-0.0, -0.0, 0.0], [2.762, 2.762, 0.0], [-0.0, -0.0, 3.999297], [2.762, 2.762, 3.999297], [2.789783, -0.027762, 1.999649], [0.019536, 2.742438, 1.999649], [2.734217, 0.027762, 5.998946], [-0.019536, 2.781562, 5.998946]]}}, {"material": "KTaO₃", "is_an_ordered_model_of_an_alloy": false, "strains_along_the_cell_vectors_in_the_plane_percent": [-2.11, -2.11], "principal_strains_in_the_plane_percent": [-2.11, -2.11], "strain_along_the_growth_percent": 0.8, "mean_bonds_A": {"Ta–O": 1.972}, "mean_B_O_B_angles_degrees": {"in the plane": 179.8, "across the plane": 180.0}, "electronic_permittivity_r2scan": 4.86, "share_of_exact_exchange": 0.206, "orbitals_of_the_edges_r2scan": {"valence": {"O 2p": 0.999}, "conduction": {"Ta 5d": 1.0}}, "gap_eV": {"r²SCAN": 2.68, "HSE06": 3.64, "dielectric-dependent hybrid": 3.999, "that hybrid with spin–orbit coupling": 3.854}, "structure_before_relaxing_A": {"symbols": ["O", "O", "O", "O", "O", "O", "O", "O", "O", "O", "O", "O", "Ta", "Ta", "Ta", "Ta", "K", "K", "K", "K"], "cell": [[5.524, 0.0, 0.0], [0.0, 5.524, 0.0], [0.0, 0.0, 8.082705]], "positions": [[1.2429, 1.5191, -0.202078], [4.0049, 1.2429, 0.202078], [1.5191, 4.2811, -0.202078], [4.2811, 4.0049, 0.202078], [0.276186, 0.0, 2.020676], [2.485814, 2.762, 2.020676], [1.2429, 1.5191, 4.24343], [4.0049, 1.2429, 3.839274], [1.5191, 4.2811, 4.24343], [4.2811, 4.0049, 3.839274], [-0.276186, 0.0, 6.062029], [3.038186, 2.762, 6.062029], [0.0, 0.0, 0.0], [2.762, 2.762, 0.0], [0.0, 0.0, 4.041352], [2.762, 2.762, 4.041352], [2.762, 0.0, 2.020676], [0.0, 2.762, 2.020676], [2.762, 0.0, 6.062029], [0.0, 2.762, 6.062029]]}, "structure_after_relaxing_A": {"symbols": ["O", "O", "O", "O", "O", "O", "O", "O", "O", "O", "O", "O", "Ta", "Ta", "Ta", "Ta", "K", "K", "K", "K"], "cell": [[5.524, 0.0, 0.0], [0.0, 5.524, 0.0], [0.0, 0.0, 8.043456]], "positions": [[1.378832, 1.383162, 8.042561], [4.140832, 1.378838, 0.000896], [1.383168, 4.145162, 8.042561], [4.145168, 4.140838, 0.000896], [0.00083, 0.000186, 2.010864], [2.76117, 2.762186, 2.010864], [1.378832, 1.383162, 4.022624], [4.140832, 1.378838, 4.020832], [1.383168, 4.145162, 4.022624], [4.145168, 4.140838, 4.020832], [5.52317, -0.000186, 6.032592], [2.76283, 2.761814, 6.032592], [0.0, 0.0, -0.0], [2.762, 2.762, -0.0], [0.0, 0.0, 4.021728], [2.762, 2.762, 4.021728], [2.761977, -3e-06, 2.010864], [2.3e-05, 2.761997, 2.010864], [2.762023, 3e-06, 6.032592], [-2.3e-05, 2.762003, 6.032592]]}}], "superlattice": {"thicknesses_A": {"K₀.₅Ag₀.₅NbO₃": 22.0, "KTaO₃": 26.1}, "atoms_held": [1, 3, 6, 8, 11, 14, 17, 20, 23, 26, 29, 31, 34, 36, 39, 42, 45, 48, 51, 53, 56, 59, 63, 66, 70, 73, 76, 79, 82, 85, 89, 92, 95, 98, 102, 105, 108, 111, 115, 118], "structure_before_relaxing_A": {"symbols": ["O", "O", "O", "O", "O", "O", "O", "O", "O", "O", "O", "O", "O", "O", "O", "O", "O", "O", "O", "O", "O", "O", "O", "O", "O", "O", "O", "O", "O", "O", "O", "O", "O", "Nb", "Nb", "Nb", "Nb", "Nb", "Nb", "Nb", "Nb", "Nb", "Nb", "Nb", "K", "K", "K", "Ag", "Ag", "Ag", "K", "K", "Ag", "Ag", "Ag", "O", "O", "O", "O", "O", "O", "O", "O", "O", "O", "O", "O", "O", "O", "O", "O", "O", "O", "O", "O", "O", "O", "O", "O", "O", "O", "O", "O", "O", "O", "O", "O", "O", "O", "O", "O", "O", "O", "O", "Ta", "Ta", "Ta", "Ta", "Ta", "Ta", "Ta", "Ta", "Ta", "Ta", "Ta", "Ta", "Ta", "K", "K", "K", "K", "K", "K", "K", "K", "K", "K", "K", "K", "K"], "cell": [[5.524, 0.0, 0.0], [0.0, 5.524, 0.0], [0.0, 0.0, 48.137368]], "positions": [[1.240899, 1.521101, 47.928624], [1.240899, 1.521101, 7.789851], [1.240899, 1.521101, 15.788446], [4.001906, 1.239904, 7.998587], [4.001906, 1.239904, 15.997182], [1.522094, 4.284096, 8e-06], [1.522094, 4.284096, 7.998603], [1.522094, 4.284096, 15.997198], [4.283101, 4.002899, 8.207339], [4.283101, 4.002899, 16.205934], [0.102548, 0.170794, 1.999649], [0.102548, 0.170794, 9.998244], [0.102548, 0.170794, 17.996839], [2.591275, 2.6594, 1.999649], [2.591275, 2.6594, 9.998244], [2.591275, 2.6594, 17.996839], [1.240899, 1.521101, 4.208041], [1.240899, 1.521101, 12.206636], [1.240899, 1.521101, 20.205231], [4.001906, 1.239904, 3.999306], [4.001906, 1.239904, 11.997901], [4.001906, 1.239904, 19.996496], [1.522094, 4.284096, 3.999289], [1.522094, 4.284096, 11.997884], [1.522094, 4.284096, 19.996479], [4.283101, 4.002899, 3.790554], [4.283101, 4.002899, 11.789149], [4.283101, 4.002899, 19.787744], [5.421452, 5.353206, 5.998946], [5.421452, 5.353206, 13.997541], [2.932725, 2.8646, 5.998946], [2.932725, 2.8646, 13.997541], [2.932725, 2.8646, 21.996136], [-0.0, 0.0, 0.0], [-0.0, 0.0, 7.998595], [-0.0, 0.0, 15.99719], [2.762, 2.762, 7.998595], [2.762, 2.762, 15.99719], [-0.0, 0.0, 3.999297], [-0.0, 0.0, 11.997892], [-0.0, 0.0, 19.996487], [2.762, 2.762, 3.999297], [2.762, 2.762, 11.997892], [2.762, 2.762, 19.996487], [2.789783, 5.496238, 1.999649], [2.789783, 5.496238, 9.998244], [2.789783, 5.496238, 17.996839], [0.019536, 2.742438, 1.999649], [0.019536, 2.742438, 9.998244], [0.019536, 2.742438, 17.996839], [2.734217, 0.027762, 5.998946], [2.734217, 0.027762, 13.997541], [5.504464, 2.781562, 5.998946], [5.504464, 2.781562, 13.997541], [5.504464, 2.781562, 21.996136], [1.378832, 1.383162, 24.006105], [1.378832, 1.383162, 32.049561], [1.378832, 1.383162, 40.093017], [4.140832, 1.378838, 24.007896], [4.140832, 1.378838, 32.051352], [4.140832, 1.378838, 40.094808], [4.140832, 1.378838, 0.000896], [1.383168, 4.145162, 24.006105], [1.383168, 4.145162, 32.049561], [1.383168, 4.145162, 40.093017], [4.145168, 4.140838, 24.007896], [4.145168, 4.140838, 32.051352], [4.145168, 4.140838, 40.094808], [4.145168, 4.140838, 0.000896], [0.00083, 0.000186, 26.017864], [0.00083, 0.000186, 34.06132], [0.00083, 0.000186, 42.104776], [2.76117, 2.762186, 26.017864], [2.76117, 2.762186, 34.06132], [2.76117, 2.762186, 42.104776], [1.378832, 1.383162, 28.029624], [1.378832, 1.383162, 36.07308], [1.378832, 1.383162, 44.116536], [4.140832, 1.378838, 28.027832], [4.140832, 1.378838, 36.071288], [4.140832, 1.378838, 44.114744], [1.383168, 4.145162, 28.029624], [1.383168, 4.145162, 36.07308], [1.383168, 4.145162, 44.116536], [4.145168, 4.140838, 28.027832], [4.145168, 4.140838, 36.071288], [4.145168, 4.140838, 44.114744], [5.52317, 5.523814, 21.996136], [5.52317, 5.523814, 30.039592], [5.52317, 5.523814, 38.083048], [5.52317, 5.523814, 46.126504], [2.76283, 2.761814, 30.039592], [2.76283, 2.761814, 38.083048], [2.76283, 2.761814, 46.126504], [0.0, 0.0, 24.007], [0.0, 0.0, 32.050456], [0.0, 0.0, 40.093912], [2.762, 2.762, 24.007], [2.762, 2.762, 32.050456], [2.762, 2.762, 40.093912], [2.762, 2.762, -0.0], [0.0, 0.0, 28.028728], [0.0, 0.0, 36.072184], [0.0, 0.0, 44.11564], [2.762, 2.762, 28.028728], [2.762, 2.762, 36.072184], [2.762, 2.762, 44.11564], [2.761977, 5.523997, 26.017864], [2.761977, 5.523997, 34.06132], [2.761977, 5.523997, 42.104776], [2.3e-05, 2.761997, 26.017864], [2.3e-05, 2.761997, 34.06132], [2.3e-05, 2.761997, 42.104776], [2.762023, 3e-06, 21.996136], [2.762023, 3e-06, 30.039592], [2.762023, 3e-06, 38.083048], [2.762023, 3e-06, 46.126504], [5.523977, 2.762003, 30.039592], [5.523977, 2.762003, 38.083048], [5.523977, 2.762003, 46.126504]]}, "structure_after_relaxing_A": {"symbols": ["O", "O", "O", "O", "O", "O", "O", "O", "O", "O", "O", "O", "O", "O", "O", "O", "O", "O", "O", "O", "O", "O", "O", "O", "O", "O", "O", "O", "O", "O", "O", "O", "O", "Nb", "Nb", "Nb", "Nb", "Nb", "Nb", "Nb", "Nb", "Nb", "Nb", "Nb", "K", "K", "K", "Ag", "Ag", "Ag", "K", "K", "Ag", "Ag", "Ag", "O", "O", "O", "O", "O", "O", "O", "O", "O", "O", "O", "O", "O", "O", "O", "O", "O", "O", "O", "O", "O", "O", "O", "O", "O", "O", "O", "O", "O", "O", "O", "O", "O", "O", "O", "O", "O", "O", "O", "Ta", "Ta", "Ta", "Ta", "Ta", "Ta", "Ta", "Ta", "Ta", "Ta", "Ta", "Ta", "Ta", "K", "K", "K", "K", "K", "K", "K", "K", "K", "K", "K", "K", "K"], "cell": [[5.524, 0.0, 0.0], [0.0, 5.524, 0.0], [0.0, 0.0, 48.137368]], "positions": [[1.373367, 1.386669, 48.071357], [1.240899, 1.521101, 7.789851], [1.267039, 1.508375, 15.806913], [4.001906, 1.239904, 7.998587], [4.02926, 1.241322, 15.992141], [1.420615, 4.170342, -0.016763], [1.522094, 4.284096, 7.998603], [1.562639, 4.305125, 15.99297], [4.283101, 4.002899, 8.207339], [4.326985, 3.971164, 16.20228], [0.059712, 0.097108, 2.001675], [0.102548, 0.170794, 9.998244], [0.087728, 0.155017, 18.002906], [2.678002, 2.700914, 1.999575], [2.591275, 2.6594, 9.998244], [2.62245, 2.681006, 17.9964], [1.258729, 1.512894, 4.159413], [1.240899, 1.521101, 12.206636], [1.181335, 1.588466, 20.148994], [4.011683, 1.214287, 4.003199], [4.001906, 1.239904, 11.997901], [3.978507, 1.253635, 19.998842], [1.576762, 4.308846, 3.998145], [1.522094, 4.284096, 11.997884], [1.547925, 4.338856, 20.003942], [4.347767, 3.942096, 3.831405], [4.283101, 4.002899, 11.789149], [4.274089, 4.023693, 19.860991], [5.433116, 5.358737, 6.002467], [5.421452, 5.353206, 13.997541], [2.931814, 2.855324, 5.998363], [2.932725, 2.8646, 13.997541], [2.847704, 2.813298, 22.005587], [-0.005046, 0.013071, -0.003704], [0.0, 0.0, 7.998595], [-0.075528, -0.022004, 16.004291], [2.762, 2.762, 7.998595], [2.678215, 2.768344, 15.991771], [-0.086118, -0.014689, 3.994275], [0.0, 0.0, 11.997892], [0.018427, -0.083129, 19.997594], [2.680176, 2.784529, 4.006151], [2.762, 2.762, 11.997892], [2.742376, 2.677865, 20.004517], [2.758964, 5.517353, 1.971439], [2.789783, 5.496238, 9.998244], [2.783176, 5.486524, 17.995342], [-0.011843, 2.724834, 1.992398], [0.019536, 2.742438, 9.998244], [-0.034613, 2.69691, 18.006678], [2.717857, 0.035427, 6.00707], [2.734217, 0.027762, 13.997541], [5.484151, 2.757347, 6.002411], [5.504464, 2.781562, 13.997541], [5.485605, 2.748248, 22.007194], [1.367993, 1.395957, 23.952524], [1.378832, 1.383162, 32.049561], [1.381252, 1.380815, 40.089863], [4.136766, 1.377189, 24.016758], [4.140832, 1.378838, 32.051352], [4.142982, 1.380941, 40.093372], [4.111115, 1.335373, -0.020208], [1.385911, 4.151106, 24.011673], [1.383168, 4.145162, 32.049561], [1.38111, 4.142872, 40.092803], [4.135821, 4.152658, 24.064658], [4.145168, 4.140838, 32.051352], [4.143168, 4.142702, 40.096533], [4.202621, 4.082273, 0.076967], [0.01983, 0.016064, 26.017117], [0.00083, 0.000186, 34.06132], [0.004952, 0.004778, 42.102003], [2.746381, 2.746072, 26.017237], [2.76117, 2.762186, 34.06132], [2.757151, 2.757144, 42.103794], [1.382036, 1.38113, 28.040547], [1.378832, 1.383162, 36.07308], [1.383433, 1.378933, 44.130999], [4.144342, 1.381584, 28.027414], [4.140832, 1.378838, 36.071288], [4.144885, 1.383047, 44.113092], [1.381581, 4.142814, 28.029042], [1.383168, 4.145162, 36.07308], [1.379263, 4.140647, 44.113024], [4.143567, 4.143601, 28.015556], [4.145168, 4.140838, 36.071288], [4.141548, 4.14412, 44.097672], [5.474081, 5.455505, 22.001554], [5.5211, 5.521502, 30.039393], [5.52317, 5.523814, 38.083048], [5.502824, 5.501681, 46.119762], [2.766046, 2.764738, 30.039381], [2.76283, 2.761814, 38.083048], [2.784411, 2.783524, 46.126546], [-0.003521, -0.006331, 24.005035], [0.0, 0.0, 32.050456], [2.7e-05, 0.000625, 40.09243], [2.765056, 2.763673, 24.00523], [2.762, 2.762, 32.050456], [2.761473, 2.761952, 40.093017], [2.748992, 2.767238, 0.000317], [0.001798, 0.000992, 28.027854], [0.0, 0.0, 36.072184], [-0.00198, -0.000374, 44.111838], [2.761735, 2.761095, 28.02817], [2.762, 2.762, 36.072184], [2.762473, 2.764054, 44.113571], [2.762655, 5.524383, 26.020852], [2.761977, 5.523997, 34.06132], [2.761608, 5.52435, 42.10277], [-9.2e-05, 2.762339, 26.014312], [2.3e-05, 2.761997, 34.06132], [-0.0004, 2.762415, 42.102975], [2.757172, -0.003439, 22.02863], [2.762592, -0.00016, 30.039407], [2.762023, 3e-06, 38.083048], [2.759199, 0.002283, 46.120215], [5.524262, 2.762218, 30.039201], [5.523977, 2.762003, 38.083048], [5.523589, 2.762618, 46.129167]]}}, "run_times": ["r²SCAN relaxation of a strained layer in the DFT code, 4 runs (20 atoms): 23 to 39 s each on 16 vCPUs (AMD EPYC).", "r²SCAN bands and permittivity of a strained layer in the DFT code, 2 runs (20 atoms): 45 to 101 s each on 16 vCPUs (AMD EPYC, Intel Xeon).", "r²SCAN, HSE06, dielectric-dependent hybrid and spin–orbit levels of a strained layer in the DFT code, 2 runs (20 atoms): 90 to 190 s each on 16 vCPUs (AMD EPYC, Intel Xeon).", "r²SCAN relaxation of the superlattice (120 atoms): 269 s on 16 vCPUs (Intel Xeon)."]}